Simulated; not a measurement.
{"material": "amorphous Ni₅₇Fe₃₃B₁₀", "nominal_atomic_percent": {"B": 10.0, "Fe": 33.0, "Ni": 57.0}, "how_its_cells_were_made": "The learned potential PET-OMat-S 1.0 cooled 6 melts of about 100 atoms (starting temperature 2600 to 2800 K) at 74 to 210 K/ps, with its pressure corrected to DFT's, to 45% of their starting temperature, and then to 300 K in a few ps. VASP, in r²SCAN at one k-point, with collinear spin from a ferromagnetic start, then relaxed each glass's atoms and volume at 0 K. So fast a quench leaves more disorder than a real glass has, and the composition may really crystallise or unmix.", "cell": "Number 6 of 6. One cell's values scatter about the glass's.", "atoms_in_the_cell": {"B": 10, "Fe": 33, "Ni": 57}, "structure": {"method": "A learned potential's quench, relaxed in r²SCAN by VASP.", "cubic_cell_side_angstrom": 10.218, "positions_angstrom": {"B": [[0.68, 4.16, 9.64], [6.26, 6.35, 0.23], [6.55, 0.22, 3.68], [9.99, 5.19, 2.27], [4.73, 0.88, 9.35], [3.09, 6.18, 4.76], [7.54, 6.9, 4.0], [9.04, 8.36, 6.7], [3.38, 1.95, 4.44], [7.66, 2.71, 1.61]], "Fe": [[0.63, 8.12, 7.97], [4.89, 1.39, 2.63], [9.44, 1.71, 2.6], [1.45, 2.85, 5.26], [0.33, 1.41, 6.71], [5.1, 4.63, 0.2], [3.98, 9.03, 9.35], [9.24, 10.14, 8.21], [1.09, 7.56, 1.73], [1.65, 4.58, 1.63], [8.14, 2.08, 9.87], [3.97, 8.68, 5.41], [1.68, 2.38, 0.38], [5.04, 9.82, 7.27], [6.68, 0.69, 8.7], [3.7, 3.41, 1.63], [8.08, 7.16, 0.58], [6.45, 3.33, 8.54], [7.43, 6.76, 6.14], [2.67, 4.94, 9.61], [8.75, 6.99, 8.4], [7.86, 9.52, 0.04], [2.02, 3.43, 7.86], [10.07, 6.52, 6.25], [2.68, 1.03, 8.37], [5.19, 7.64, 1.5], [5.19, 7.28, 7.06], [6.75, 4.82, 4.5], [6.67, 5.78, 8.49], [9.85, 0.68, 0.4], [2.85, 10.13, 3.69], [4.49, 5.44, 2.99], [6.6, 8.96, 5.24]], "Ni": [[6.28, 3.08, 6.08], [8.37, 2.34, 7.47], [6.73, 6.04, 2.32], [3.11, 8.83, 1.34], [7.02, 2.18, 3.87], [5.07, 0.91, 5.06], [0.35, 3.64, 3.38], [7.33, 8.89, 7.5], [7.87, 4.61, 6.75], [0.11, 2.31, 8.85], [2.96, 6.59, 7.53], [2.7, 4.3, 3.88], [10.12, 3.94, 6.72], [1.28, 0.1, 1.9], [7.39, 0.74, 1.89], [6.04, 3.72, 2.24], [0.63, 0.84, 4.28], [6.23, 8.11, 9.36], [4.61, 5.3, 5.66], [3.45, 0.92, 0.75], [0.9, 8.69, 3.75], [4.43, 6.62, 9.41], [3.88, 2.8, 9.46], [5.84, 2.12, 0.46], [1.87, 7.55, 5.59], [7.18, 0.83, 6.21], [2.18, 2.11, 2.85], [3.13, 7.58, 3.38], [7.44, 4.55, 0.45], [4.47, 4.59, 7.92], [9.1, 6.82, 2.69], [8.96, 8.09, 4.7], [7.2, 8.53, 2.77], [1.08, 6.11, 3.75], [3.62, 3.17, 6.09], [2.65, 9.03, 7.39], [8.5, 0.17, 4.25], [4.84, 3.27, 4.12], [0.8, 5.65, 8.25], [2.1, 7.42, 9.68], [9.71, 3.5, 0.92], [9.03, 2.61, 5.05], [4.96, 9.3, 3.18], [1.91, 5.12, 6.01], [9.35, 9.28, 2.18], [5.55, 9.89, 0.75], [2.71, 0.78, 5.98], [4.83, 1.86, 7.49], [8.32, 4.15, 2.77], [10.16, 5.9, 0.31], [0.37, 9.42, 6.01], [8.95, 4.38, 8.86], [9.99, 8.36, 10.13], [5.51, 7.09, 4.28], [9.14, 5.19, 4.7], [3.21, 6.31, 1.27], [1.62, 9.81, 9.76]]}}, "density": {"method": "The volume that VASP's r²SCAN gave after the learned potential's quench.", "known_error": "Against 31 measured amorphous metals it was 3% high on average, and its root-mean-square error in a change was 9%.", "g_per_cm3": 8.24}}